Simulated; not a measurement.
{"property": "XPS core-level shifts at a defect", "host": "4H-SiC", "formula": "SiC", "space_group": "P6_3mc", "defect": "an interstitial W", "symbol": "W_i(+2)", "charge": 2, "series": ["Core-level shifts of W in 4H-SiC", "Core-level shifts of the host's atoms around an interstitial guest in 4H-SiC"], "method": "Every value is calculated by DFT, and not measured, in the plane-wave PAW program VASP 6.6.1. The cell has 160 sites, on a lattice from r²SCAN in our DFT code, with one mean-value k-point, a cutoff of 410 eV and the PAW files C, Si_GW and W_sv. The start is the lowest state of this charge in an earlier search of many sites, shapes and spins, in r²SCAN and HSE06. Its relaxation is in the meta-GGA r²SCAN, as a closed shell. That state's bonds, charges and core levels are used to choose at most three atoms, within 5.5 Å of the defect. On that structure, r²SCAN, the screened hybrid HSE06 and the GGA PBEsol give each one's binding energy as the difference of two total energies (ΔSCF), without and with a whole core hole. Its electron leaves the cell, the valence electrons relax, and the atoms and the other core electrons are held. The hole has no spin, and there is no spin–orbit coupling. Such an energy holds a constant of the PAW file, so only its shift is given, from a reference in the same supercell. Our own code aligns each cell with the perfect one by its far atoms' core levels, and takes out the potential of a charged defect's images, as Kumagai and Oba's point charges (Phys. Rev. B 89, 195205) in the crystal's calculated static permittivity. Bader charges are from critic2, with the smooth valence density summed in the whole density's basins, so they can differ from all-electron ones. The warm-ups start from neutral atoms' density, which in a charged cell draws a harmless warning from VASP's mixer (BRMIX).", "definitions": "A positive shift is to a higher binding energy. It's that between two peaks of one sample, with one Fermi level, in the limit of few defects. A defect that moves the Fermi level also moves all the peaks together, which isn't counted. A charged defect's own potential is counted, with no screening by free carriers or by a nearby defect of the other sign. The initial-state part is from the Kohn–Sham core level in the ground state, and the screening part is the rest, which is negative where the electrons screen the hole better than at the reference. The final state is the one that an SCF with a closed shell reached, and there are no satellites, widths or intensities. Few atoms lie beside a dilute defect, so a shift doesn't show that its peak could be seen. A small v is a vacancy.", "lab_check": "This method missed its lab check, whose mark was a mean miss of 25%. On 36 shifts of a host's atom with one or two known bonds changed, r²SCAN's mean miss was 0.63 eV, or 56% of the measured shifts' mean size (59% in HSE06 and 52% in PBEsol). Of the 34 that were measured at 0.3 eV or more, it gave 33 the right sign and 1 almost no shift, but it gave the smaller shift of Si–H in silicon the wrong sign. All are lines of O, C, Si, Ge or As, so no metal's line was checked, and none was measured at a lone defect in a bulk crystal. They are of the same bond at a surface, at an interface or in a film, where its strain, screening and charge differ. Our shift was too large in 13 of the 14 where our defect was charged (mostly O–H), and too small in 15 of the 22 where it was neutral. On 6 shifts between two forms of a guest, mostly in heavily doped or implanted samples, r²SCAN's mean miss was 2.55 eV (89%), with every sign right. Most of that miss is from two shifts in SiO₂ between forms of opposite charge, which it made about 2.5 times too large.", "known_error": "In our tests in r²SCAN, a cell about twice as large moved 35 shifts at 16 charged defects by a mean 0.02 eV (1.5% of their mean size) and at most 0.08, and 12 shifts at 6 neutral ones by a mean 0.04 eV (6%) and at most 0.15, at a deep defect in silicon. A cutoff of 600 eV with harder PAW files for the light elements moved 20 shifts by a mean 0.01 eV (0.7%). Like atoms' core levels in the perfect cells differ by up to 0.04 eV, and mostly by under 0.01, so a shift of under 0.1 eV means little. Searching 47 defects again, with three times the random moves, found a state that was over 0.1 eV lower at 5 of their 154 stable charges (3%), all in oxides.", "notes": ["A list of an atom's neighbours stops at twelve or fourteen, and may skip mere contacts, so more atoms can lie within its range of lengths.", "In our tests on a few gas molecules, the frozen core of this PAW file for Si made Si 2p shifts about 10% larger than all-electron ΔSCF's in PySCF with bonds to F or Cl, and about 20% with bonds to O."], "lines": [{"line": "W 4f", "atom": "W1", "which": "the defect's own W", "neighbours_in_r²SCAN": "6 C at 2.09 to 2.42 Å and 6 Si at 2.24 to 2.66 Å", "Bader_charge_in_r²SCAN_e": 0.4, "against": "the line of W_i(0) in the same crystal", "shift_eV": {"r²SCAN": 2.24, "HSE06": 2.39, "PBEsol": 1.97}, "agreement_between_methods": "The three methods agree on the sign. They span 0.42 eV, or 19% of their mean size.", "parts_in_r²SCAN_eV": {"initial_state": 2.23, "screening": 0.01}, "alignment_and_images_included_in_r²SCAN_eV": 0.66, "reference_sites_in_r²SCAN": [{"neighbours": "6 C at 2.21 to 2.33 Å and 6 Si at 2.24 to 2.46 Å", "Bader_charge_e": 0.04}]}, {"line": "Si 2p", "atom": "Si5", "which": "the Si whose bonds the defect changes most, or one of several such, which is on or near a site of its own, 2.2 Å from the nearest part of the defect", "neighbours_in_r²SCAN": "3 C at 1.76 to 1.92 Å and 1 W at 2.24 Å", "Bader_charge_in_r²SCAN_e": 2.5, "against": "the line of Si on the same kind of site in the perfect crystal", "shift_eV": {"r²SCAN": 1.01, "HSE06": 1.12, "PBEsol": 0.98}, "shift_from_the_mean_line_of_all_its_sites_eV": {"r²SCAN": 1.03, "HSE06": 1.14, "PBEsol": 1.0}, "agreement_between_methods": "The three methods agree on the sign. They span 0.14 eV, or 14% of their mean size.", "parts_in_r²SCAN_eV": {"initial_state": 1.33, "screening": -0.32}, "alignment_and_images_included_in_r²SCAN_eV": 0.79, "reference_sites_in_r²SCAN": [{"share": 0.5, "neighbours": "4 C at 1.88 to 1.89 Å", "Bader_charge_e": 2.74, "shift_from_the_mean_eV": -0.02}, {"is_this_atom's": true, "share": 0.5, "neighbours": "4 C at 1.89 to 1.90 Å", "Bader_charge_e": 2.73, "shift_from_the_mean_eV": 0.02}]}, {"line": "C 1s", "atom": "C2", "which": "the C whose bonds the defect changes most, or one of several such, which is on or near a site of its own, 2.1 Å from the nearest part of the defect", "neighbours_in_r²SCAN": "3 Si at 1.85 to 1.93 Å and 1 W at 2.09 Å", "Bader_charge_in_r²SCAN_e": -2.32, "against": "the line of C on the same kind of site in the perfect crystal", "shift_eV": {"r²SCAN": 0.97, "HSE06": 1.01, "PBEsol": 0.98}, "shift_from_the_mean_line_of_all_its_sites_eV": {"r²SCAN": 0.95, "HSE06": 0.98, "PBEsol": 0.95}, "agreement_between_methods": "The three methods agree on the sign. They span 0.04 eV, or 4% of their mean size.", "parts_in_r²SCAN_eV": {"initial_state": 1.59, "screening": -0.62}, "alignment_and_images_included_in_r²SCAN_eV": 0.8, "reference_sites_in_r²SCAN": [{"is_this_atom's": true, "share": 0.5, "neighbours": "4 Si at 1.88 to 1.90 Å", "Bader_charge_e": -2.73, "shift_from_the_mean_eV": -0.03}, {"share": 0.5, "neighbours": "4 Si at 1.89 Å", "Bader_charge_e": -2.73, "shift_from_the_mean_eV": 0.03}]}], "structure_in_r²SCAN": {"shape": "One W lies between the sites, with 6 C at 2.09 to 2.42 Å and 6 Si at 2.24 to 2.66 Å. Of the host's other atoms, these have drawn apart: Si–C from 1.90 to 2.50 Å.", "largest_force_eV_per_Å": 0.03, "triplet_above_the_closed_shell_at_this_structure_and_k_point_eV": 0.35, "nearest_and_most_shifted_atoms": {"columns": "atom, x, y and z (Å from the defect's middle), Bader charge (e), and initial-state shift (eV; C 1s, Si 2p and W 4f) from its own site in the perfect crystal, or for one of the defect's own atoms from its reference", "rows": ["W1 0.000 0.000 0.000 +0.40 +2.23", "C2 1.441 0.886 1.235 -2.32 +1.59", "C3 -0.155 -1.850 1.129 -2.50 +1.61", "C4 -1.701 0.854 1.112 -2.57 +1.55", "Si5 1.593 0.942 -1.255 +2.50 +1.33", "Si6 -0.121 -2.009 -1.006 +2.58 +1.46", "Si7 -1.833 0.937 -0.942 +2.61 +1.44", "C8 1.465 -0.954 -1.547 -2.58 +1.66", "C9 -0.112 1.767 -1.534 -2.57 +1.67", "C10 -1.654 -0.926 -1.498 -2.59 +1.61", "Si11 1.507 -0.973 1.749 +2.69 +1.05", "Si12 -0.116 1.838 1.759 +2.72 +0.96", "Si13 -1.739 -0.973 1.756 +2.74 +0.91", "Si14 3.001 -1.827 -0.862 +2.74 +0.74", "C15 2.980 -1.821 1.026 -2.73 +0.76", "Si16 -0.106 3.544 -0.856 +2.74 +0.76"]}, "references": {"W_i(0)": "One W lies between the sites, with 6 C at 2.21 to 2.33 Å and 6 Si at 2.24 to 2.46 Å."}, "primitive_cell_Å": ["3.0779 0.0000 0.0000", "-1.5390 2.6655 0.0000", "0.0000 0.0000 10.0772"], "supercell_matrix": [[0, 4, 0], [2, -1, -1], [-5, -2, 0]], "nearest_image_Å": 12.3}, "run_times": ["r²SCAN relaxation in VASP, with core levels and a triplet's single point, 2 runs (161 atoms): 564 to 640 s each on 16 vCPUs (AMD EPYC).", "r²SCAN relaxation of the perfect cell in VASP, with core levels and Bader charges (160 atoms): 369 s on 16 vCPUs (AMD EPYC).", "r²SCAN single point in VASP, and its Bader charges in critic2, 3 runs (160 to 161 atoms): 176 to 228 s each on 16 vCPUs (AMD EPYC, Intel Xeon).", "r²SCAN single points without a core hole and with each, in VASP, from a semilocal warm-up, 4 runs (160 to 161 atoms): 379 to 753 s each on 16 vCPUs (AMD EPYC, Intel Xeon).", "HSE06 single point without a core hole, in VASP, from a semilocal warm-up, 3 runs (160 to 161 atoms): 347 to 651 s each on 16 vCPUs (AMD EPYC, Intel Xeon).", "HSE06 single point with a core hole, in VASP, from a semilocal warm-up, 8 runs (160 to 161 atoms): 397 to 1,238 s each on 16 vCPUs (AMD EPYC, Intel Xeon).", "PBEsol single points without a core hole and with each, in VASP, from a semilocal warm-up, 4 runs (160 to 161 atoms): 191 to 395 s each on 16 vCPUs (AMD EPYC).", "PBEsol single point without a core hole, in VASP, from a semilocal warm-up (160 atoms): 72 s on 16 vCPUs (AMD EPYC)."]}